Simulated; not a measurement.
{"formula": "C18H20N2S2", "space_group": "P-1", "property": "orbital make-up of the electronic states", "method": {"name": "r²SCAN+rVV10, with Löwdin's projections of the states", "program": "our DFT code", "known_error": "In our tests on 61 crystals, our DFT code and VASP agreed within 0.05 eV on a centre and 1 point on a share nine times in ten, but another choice of orbitals often changes a share by 10 to 60% of itself, and typically moves a centre by 0.1 eV, or by 0.3 for an early metal's d and 0.7 for a metal's p."}, "notes": ["Our DFT code projects the states on free atoms' orbitals, made orthogonal by Löwdin's method, and our own script averages over energy, so counts and shares are approximate.", "A shell's centre is the mean energy of the middle 80% of its filled states, over all its element's atoms, and its marks are the means around their 10% and 90% points. Its count includes its share of the bonds, so a formally empty shell has one too.", "Energies are from the valence-band top, and states are counted down to −12 eV. A shell may have gaps between its marks, so its centre is a mean and needn't be a level. Weight in a distant band can pull a mark far out, and the centre too.", "The shares of the highest filled and the lowest empty state are means over any states that are degenerate with them. Those within 0.3 eV can differ, since a flatter band nearby can outweigh that state.", "The rest of the states lies in shells that aren't named, such as most elements' outer s, or in no orbital, as between the atoms.", "The remaining notes are on the crystal's structure and ground state.", "In a crystal of molecules, the gap in r²SCAN+rVV10 was typically 35 to 45% narrower than by G₀W₀ in our tests."], "caution": "Some of these results are doubtful; see the notes after them.", "values": {"filled_shells": {"C 2p": {"electrons_per_atom": 2.9, "centre_eV": -5.22, "lower_mark_eV": -9.4, "upper_mark_eV": -1.6}, "H 1s": {"electrons_per_atom": 0.7, "centre_eV": -5.9, "lower_mark_eV": -10.1, "upper_mark_eV": -2.5}, "N 2p": {"electrons_per_atom": 3.5, "centre_eV": -3.27, "lower_mark_eV": -8.0, "upper_mark_eV": -0.9}, "S 3p": {"electrons_per_atom": 3.9, "centre_eV": -3.04, "lower_mark_eV": -6.7, "upper_mark_eV": -0.2}}, "shares_within_0.3_eV_of_the_valence_band_top_percent": {"S 3p": 48, "C 2p": 41, "N 2p": 6, "H 1s": 3, "the rest": 1}, "shares_within_0.3_eV_of_the_conduction_band_bottom_percent": {"C 2p": 69, "N 2p": 23, "H 1s": 2, "S 3p": 1, "the rest": 5}, "shares_of_the_highest_filled_state_percent": {"S 3p": 44, "C 2p": 40, "N 2p": 11, "H 1s": 4, "the rest": 2}, "shares_of_the_lowest_empty_state_percent": {"C 2p": 71, "N 2p": 21, "H 1s": 2, "the rest": 6}}, "structure": {"cell": {"a": 4.736, "b": 6.931, "c": 12.212, "alpha": 86.86, "beta": 85.13, "gamma": 75.97}, "sites": [["C", "2i", 0.0466, 0.4419, 0.0532], ["C", "2i", 0.2053, 0.2713, 0.5162], ["C", "2i", 0.2347, 0.7207, 0.8263], ["C", "2i", 0.2525, 0.0047, 0.331], ["C", "2i", 0.2578, 0.8559, 0.2589], ["C", "2i", 0.4023, 0.02, 0.8653], ["C", "2i", 0.406, 0.8672, 0.7945], ["C", "2i", 0.4211, 0.1433, 0.3061], ["C", "2i", 0.431, 0.8426, 0.1605], ["H", "2i", 0.0223, 0.5459, 0.1204], ["H", "2i", -0.0218, 0.2908, 0.4981], ["H", "2i", 0.1148, 0.0131, 0.4067], ["H", "2i", 0.1243, 0.7504, 0.2796], ["H", "2i", 0.2186, 0.3764, 0.5777], ["H", "2i", 0.2139, 0.6192, 0.7627], ["H", "2i", 0.2786, 0.3671, 0.0415], ["H", "2i", 0.2627, 0.0282, 0.9409], ["H", "2i", 0.294, 0.1211, 0.5485], ["H", "2i", 0.4299, 0.7285, 0.1035], ["N", "2i", 0.117, 0.7076, 0.9231], ["S", "2i", 0.4247, 0.3309, 0.3977]], "relaxed_in": "r²SCAN+rVV10", "starting_structure": "a measured one from the Crystallography Open Database"}, "ground_state": {"method": "r²SCAN+rVV10", "program": "our DFT code", "energy_above_hull_meV_per_atom": 183, "magnetic_order": "none"}, "notes_on_the_results": {"notes": ["What a shell has below the lowest energy that is counted, as in the 2s bands of N, O and F, is left out, so its count can be short. That limit may run through a band here, so the marks and centres of H 1s may depend on it.", "The remaining notes are on the crystal's structure and ground state.", "Its volume ends 8% smaller than in the measured structure from which it began. The calculation leaves out thermal and zero-point expansion."]}, "run_times": {"this_property": ["Our DFT code, r²SCAN+rVV10 single point with density of states (42 atoms, 72 k-points, 540-point k-mesh for the density of states): 71 s on 16 vCPUs (AMD EPYC)."]}}